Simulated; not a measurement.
{"formula": "ZrO2", "space_group": "P2_1/c", "property": "the elastic constants, and the bulk, shear and Young's moduli", "method": {"name": "small strains, starting from the crystal as relaxed in vdW-DF2", "program": "VASP 6.6.1", "run_in": "vdW-DF2", "as_run": ["VASP strained the relaxed crystal, in vdW-DF2."], "in_general": "The cell is strained slightly along each independent direction, its atoms are relaxed, and the elastic constants are read from the stresses, in the ground state's own method and magnetic order. The moduli are Hill's means for a dense polycrystal at 0 K. They say how a perfect crystal gives at first, and nothing of when it yields or breaks. Our DFT code, VASP or ABINIT gives the forces and stresses, and our own scripts fit the constants to them. Outside our DFT code they also relax the atoms, and they correct VASP's stress for its cutoff."}, "notes": ["VASP strained the relaxed crystal, in vdW-DF2."], "structure": {"cell": {"a": 5.27, "b": 5.301, "c": 5.482, "beta": 99.23}, "sites": [["Zr", "4e", 0.2259, 0.041, 0.2896], ["O", "4e", 0.049, 0.744, 0.5277], ["O", "4e", 0.4361, 0.179, 0.6457]], "relaxed_in": "vdW-DF2", "starting_structure": "a measured one from the Crystallography Open Database"}, "values": {"bulk_modulus_in_GPa": 179, "shear_modulus_in_GPa": 80, "Young's_modulus_in_GPa": 210}, "notes_on_the_results": {"notes": ["Elastic constants in GPa (atoms relaxed under strains of about 1%, x along a and y in the plane of a and b): C₁₁ = 306, C₁₂ = 142, C₁₃ = 96.2, C₂₂ = 322, C₂₃ = 139, C₃₃ = 254, C₄₄ = 66.7, C₅₅ = 76.3, C₆₆ = 105, C₁₅ = 32.2, C₂₅ = −1.2, C₃₅ = −14.2, C₄₆ = −8.5.", "A polycrystal, by Hill's mean: bulk modulus 179 GPa, shear modulus 80.4 GPa, Young's modulus 210 GPa, Poisson's ratio 0.30."]}, "run_times": {"this_calculation": ["The learned potential PET-OMat, finite-difference Hessian to precondition DFT's relaxation, 9 runs (12 atoms): 12 to 14 s each on 4 vCPUs (AMD EPYC), summing to 1.9 min.", "VASP, vdW-DF2 relaxation in a fixed cell for the elastic constants, 9 runs (12 atoms, 126 k-points): from 3.2 min (2 steps) to 7.9 min (4 steps) on 16 vCPUs, summing to 45 min.", "Together these used 12 vCPU-hours."]}}